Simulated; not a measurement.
{"pair": "Zn–Sb", "atomic_numbers": [30, 51], "series": ["Short-range repulsion between Zn and another atom", "Short-range repulsion between Sb and another atom"], "about": "The energy of two neutral atoms as they're pushed together, over that of the separate atoms in the same method. It sets how an ion scatters and slows in plasma etching, sputtering and implantation. Each value is that of the lowest electronic state found with the nuclei at rest. A real collision can be too fast to stay in that state, and can eject electrons, and in a solid the neighbours change the last few eV.", "method": "All-electron calculations in PySCF, spin-unrestricted, with scalar relativity (spin-free X2C), Gaussian nuclei, density fitting and no spin–orbit coupling. The basis is Dyall's uncontracted all-electron triple-zeta one, to which we added even-tempered diffuse functions, and d and f functions in its gaps. It has no counterpoise correction. Of the functionals, r²SCAN is the main one, and only ωB97M-V has a term for dispersion.", "search": "At each distance r²SCAN searched the spins and the numbers of filled σ, π, δ and φ orbitals, in the like double-zeta basis, with real orbitals and the symmetry C2v. It moved one electron at a time, tried the neighbouring distances' configurations and orbitals, and tried opposite spins on the two atoms. The other methods ranked up to twelve of its configurations within 2 eV of its lowest, in that basis. Its own lowest few and each of theirs were then run in the triple-zeta basis, where each method gives its lowest. They all start from r²SCAN's orbitals, so they can miss a state that it puts higher or lacks, as where Hartree–Fock would part the two spins further, or slide into another of the same symmetry. No solution's stability was tested, so one may be a saddle point, and too high. For each free atom, up to eight within 2 eV were run in every method. A d-block atom was also run from every high-spin filling of its s and d orbitals, and of their hybrids. Under about 100 eV, Hartree–Fock then made a like search of its own for the pair, and gives the lower of its two results. MP2 and CCSD(T) weren't run on that search's states.", "correlated_methods": "CCSD(T) is unrestricted MP2 in the triple-zeta basis, plus the difference between CCSD(T) and MP2 in the double-zeta one, without its highest empty orbitals. For the pair it's the lowest over the configurations that are lowest in r²SCAN, ωB97M-V or MP2. A run with an amplitude over 0.6 has broken down, and isn't counted, for the pair or for an atom. CCSD(T) also needs the same Hartree–Fock determinant in both bases. So under 100 eV it isn't given where a jump in the difference between their MP2 correlation energies suggests otherwise, as at about 0.2% of points. MP2 and CCSD(T) correlate the outer 27 of the 81 electrons, and are given only at distances where a gap still lies between those and the rest. In MP2 tests of four heavy pairs that freeze shallow shells, that raised the repulsion by up to 4% at 20 to 110 eV, and by up to 16% at a few eV.", "formulas": "ZBL, Kr–C and Molière aren't calculations of this pair. They're the general screened Coulomb formulas that simulators of sputtering and implantation use, with the last two on Firsov's screening length, as in SDTrimSP's manual (Mutzke et al., report IPP 2019-02).", "numerical_checks": "A sample of 89 pairs was searched again, about twice as widely. Atoms with open d shells are the hardest to search, and there is one such atom in 39 of those pairs, and two in 14. Of the sample's 1845 distances, the second search was over 0.05 eV lower at 5 (at worst by 0.08 eV, for Mg–La at 2.2 Å, or 4% of its energy of 2.11 eV), and the first at 4 (at worst by 0.12 eV, for Br–Zr at 2 Å, or 7.1% of its energy of -1.67 eV). At 24 test geometries of 12 pairs, a much finer grid, exact integrals on the same density, and dropping fewer nearly dependent functions each moved r²SCAN's repulsion by at most 0.004 eV, and at most 0.7%.", "lab_check": "This sort of pair hasn't been checked against measurements, which we have only for pairs of noble gases. Pairs of noble gases missed our check against 26 curves of 14 pairs, which were fitted to the scattering of fast beams between 1954 and 1974, and mostly come from one review (Leonas, Sov. Phys. Usp. 15, 266 (1973)). At the middles of those curves, from 0.4 to 78 eV, r²SCAN's closest approach is off by a mean 5.4% (the mark was 5%, the signed mean is +3.7% and the worst 13%), CCSD(T)'s by 5.4% and the ZBL formula's by 9.7%. In its changes between pairs, of a mean 0.61 Å, r²SCAN is off by 21% (the mark was a third), with the right sign in 219 of the 222 over 0.1 Å.", "free_atoms_in_r²SCAN": {"Zn": {"spin": 0, "highest_filled_level_eV": -6.22}, "Sb": {"spin": 3, "highest_filled_level_eV": -5.83}}, "energies_eV": [{"distance_Å": 0.3, "r²SCAN": 9372.0, "LDA": 9348.1, "PBE0": 9366.8, "ωB97M-V": 9372.1, "Hartree–Fock": 9384.5, "ZBL": 9579.3, "Kr–C": 9191.6, "Molière": 9701.3}, {"distance_Å": 0.35, "r²SCAN": 6290.6, "LDA": 6271.1, "PBE0": 6286.3, "ωB97M-V": 6291.2, "Hartree–Fock": 6299.5, "ZBL": 6432.1, "Kr–C": 6172.0, "Molière": 6807.2}, {"distance_Å": 0.4, "r²SCAN": 4423.5, "LDA": 4407.4, "PBE0": 4420.5, "ωB97M-V": 4424.3, "Hartree–Fock": 4432.6, "ZBL": 4469.2, "Kr–C": 4278.1, "Molière": 4927.2}, {"distance_Å": 0.45, "r²SCAN": 3151.5, "LDA": 3138.9, "PBE0": 3149.0, "ωB97M-V": 3152.4, "Hartree–Fock": 3157.9, "ZBL": 3191.6, "Kr–C": 3042.3, "Molière": 3646.4}, {"distance_Å": 0.5, "r²SCAN": 2242.0, "LDA": 2232.1, "PBE0": 2240.1, "ωB97M-V": 2243.0, "Hartree–Fock": 2246.2, "ZBL": 2330.7, "Kr–C": 2210.0, "Molière": 2742.9}, {"distance_Å": 0.6, "r²SCAN": 1215.7, "LDA": 1208.9, "PBE0": 1215.0, "ωB97M-V": 1217.0, "Hartree–Fock": 1219.5, "ZBL": 1309.5, "Kr–C": 1227.4, "Molière": 1606.5}, {"distance_Å": 0.7, "r²SCAN": 716.7, "LDA": 711.5, "PBE0": 716.5, "ωB97M-V": 718.1, "Hartree–Fock": 721.2, "ZBL": 775.4, "Kr–C": 718.5, "Molière": 971.3}, {"distance_Å": 0.8, "r²SCAN": 441.2, "LDA": 436.9, "PBE0": 441.4, "ωB97M-V": 442.7, "Hartree–Fock": 446.8, "MP2": 443.2, "CCSD(T)": 443.9, "ZBL": 477.3, "Kr–C": 437.3, "Molière": 600.3}, {"distance_Å": 0.9, "r²SCAN": 273.2, "LDA": 269.6, "PBE0": 273.6, "ωB97M-V": 274.6, "Hartree–Fock": 278.7, "MP2": 274.1, "CCSD(T)": 275.1, "ZBL": 303.0, "Kr–C": 273.9, "Molière": 377.0}, {"distance_Å": 1.0, "r²SCAN": 168.0, "LDA": 165.2, "PBE0": 168.4, "ωB97M-V": 169.1, "Hartree–Fock": 171.9, "MP2": 168.2, "CCSD(T)": 169.0, "ZBL": 197.2, "Kr–C": 175.4, "Molière": 239.8}, {"distance_Å": 1.1, "r²SCAN": 104.6, "LDA": 102.5, "PBE0": 105.0, "ωB97M-V": 105.5, "Hartree–Fock": 107.5, "MP2": 104.5, "CCSD(T)": 105.1, "ZBL": 131.1, "Kr–C": 114.1, "Molière": 154.1}, {"distance_Å": 1.2, "r²SCAN": 66.3, "LDA": 64.48, "PBE0": 66.76, "ωB97M-V": 67.16, "Hartree–Fock": 68.97, "MP2": 66.15, "CCSD(T)": 66.7, "ZBL": 88.92, "Kr–C": 75.18, "Molière": 99.81}, {"distance_Å": 1.3, "r²SCAN": 42.54, "LDA": 40.96, "PBE0": 42.98, "ωB97M-V": 43.3, "Hartree–Fock": 45.18, "MP2": 42.39, "CCSD(T)": 42.9, "ZBL": 61.36, "Kr–C": 50.02, "Molière": 65.11}, {"distance_Å": 1.4, "r²SCAN": 27.56, "LDA": 26.16, "PBE0": 27.98, "ωB97M-V": 28.24, "Hartree–Fock": 30.13, "MP2": 27.46, "CCSD(T)": 27.93, "ZBL": 43.02, "Kr–C": 33.55, "Molière": 42.73}, {"distance_Å": 1.5, "r²SCAN": 17.9, "LDA": 16.63, "PBE0": 18.29, "ωB97M-V": 18.5, "Hartree–Fock": 20.42, "MP2": 17.86, "CCSD(T)": 18.29, "ZBL": 30.61, "Kr–C": 22.64, "Molière": 28.19}, {"distance_Å": 1.6, "r²SCAN": 11.56, "LDA": 10.4, "PBE0": 11.92, "ωB97M-V": 12.1, "Hartree–Fock": 14.0, "MP2": 11.57, "CCSD(T)": 11.97, "ZBL": 22.08, "Kr–C": 15.36, "Molière": 18.68}, {"distance_Å": 1.8, "r²SCAN": 4.575, "LDA": 3.603, "PBE0": 4.847, "ωB97M-V": 4.989, "Hartree–Fock": 6.754, "MP2": 4.69, "CCSD(T)": 4.984, "ZBL": 11.89, "Kr–C": 7.165, "Molière": 8.292}, {"distance_Å": 2.0, "r²SCAN": 1.55, "LDA": 0.729, "PBE0": 1.745, "ωB97M-V": 1.874, "Hartree–Fock": 3.413, "MP2": 1.796, "CCSD(T)": 1.952, "ZBL": 6.664, "Kr–C": 3.387, "Molière": 3.728}, {"distance_Å": 2.2, "r²SCAN": 0.373, "LDA": -0.337, "PBE0": 0.5, "ωB97M-V": 0.627, "Hartree–Fock": 1.5, "MP2": 0.918, "CCSD(T)": 1.012, "ZBL": 3.852, "Kr–C": 1.618, "Molière": 1.693}, {"distance_Å": 2.4, "r²SCAN": -0.13, "LDA": -0.569, "PBE0": 0.026, "ωB97M-V": 0.156, "Hartree–Fock": 0.625, "MP2": 0.272, "CCSD(T)": 0.293, "ZBL": 2.28, "Kr–C": 0.779, "Molière": 0.775}, {"distance_Å": 2.6, "r²SCAN": -0.363, "LDA": -0.605, "PBE0": -0.24, "ωB97M-V": -0.104, "Hartree–Fock": 0.277, "MP2": 0.053, "CCSD(T)": 0.024, "ZBL": 1.375, "Kr–C": 0.378, "Molière": 0.357}], "closest_approach": {"about": "The turning point of a head-on collision with that energy in the centre-of-mass frame, by interpolating each method's energies.", "values": [{"energy_eV": 1, "distance_Å": {"r²SCAN": 2.072, "LDA": 1.97, "PBE0": 2.096, "ωB97M-V": 2.118, "Hartree–Fock": 2.293, "MP2": 2.179, "CCSD(T)": 2.203, "ZBL": 2.729, "Kr–C": 2.331, "Molière": 2.335}, "formulas'_errors_in_%_of_r²SCAN's_distance": {"ZBL": 31.7, "Kr–C": 12.5, "Molière": 12.7}, "of_the_methods_but_Hartree–Fock": {"spread_in_%_of_r²SCAN's_distance": 11.2, "against_ZBL": "all stop the atoms closer together"}}, {"energy_eV": 3, "distance_Å": {"r²SCAN": 1.882, "LDA": 1.83, "PBE0": 1.897, "ωB97M-V": 1.906, "Hartree–Fock": 2.034, "MP2": 1.89, "CCSD(T)": 1.904, "ZBL": 2.294, "Kr–C": 2.033, "Molière": 2.055}, "formulas'_errors_in_%_of_r²SCAN's_distance": {"ZBL": 21.9, "Kr–C": 8.0, "Molière": 9.2}, "of_the_methods_but_Hartree–Fock": {"spread_in_%_of_r²SCAN's_distance": 4.1, "against_ZBL": "all stop the atoms closer together"}}, {"energy_eV": 10, "distance_Å": {"r²SCAN": 1.632, "LDA": 1.608, "PBE0": 1.64, "ωB97M-V": 1.644, "Hartree–Fock": 1.691, "MP2": 1.633, "CCSD(T)": 1.641, "ZBL": 1.859, "Kr–C": 1.712, "Molière": 1.754}, "formulas'_errors_in_%_of_r²SCAN's_distance": {"ZBL": 13.9, "Kr–C": 4.9, "Molière": 7.4}, "of_the_methods_but_Hartree–Fock": {"spread_in_%_of_r²SCAN's_distance": 2.2, "against_ZBL": "all stop the atoms closer together"}}, {"energy_eV": 30, "distance_Å": {"r²SCAN": 1.38, "LDA": 1.369, "PBE0": 1.384, "ωB97M-V": 1.386, "Hartree–Fock": 1.401, "MP2": 1.38, "CCSD(T)": 1.383, "ZBL": 1.506, "Kr–C": 1.428, "Molière": 1.485}, "formulas'_errors_in_%_of_r²SCAN's_distance": {"ZBL": 9.1, "Kr–C": 3.5, "Molière": 7.6}, "of_the_methods_but_Hartree–Fock": {"spread_in_%_of_r²SCAN's_distance": 1.2, "against_ZBL": "all stop the atoms closer together"}}, {"energy_eV": 100, "distance_Å": {"r²SCAN": 1.11, "LDA": 1.105, "PBE0": 1.111, "ωB97M-V": 1.112, "Hartree–Fock": 1.116, "MP2": 1.11, "CCSD(T)": 1.111, "ZBL": 1.169, "Kr–C": 1.131, "Molière": 1.2}, "formulas'_errors_in_%_of_r²SCAN's_distance": {"ZBL": 5.4, "Kr–C": 1.9, "Molière": 8.1}, "of_the_methods_but_Hartree–Fock": {"spread_in_%_of_r²SCAN's_distance": 0.6, "against_ZBL": "all stop the atoms closer together"}}, {"energy_eV": 300, "distance_Å": {"r²SCAN": 0.88, "LDA": 0.878, "PBE0": 0.881, "ωB97M-V": 0.882, "Hartree–Fock": 0.884, "MP2": 0.881, "CCSD(T)": 0.882, "ZBL": 0.902, "Kr–C": 0.88, "Molière": 0.95}, "formulas'_errors_in_%_of_r²SCAN's_distance": {"ZBL": 2.5, "Kr–C": 0.0, "Molière": 7.9}, "of_the_methods_but_Hartree–Fock": {"spread_in_%_of_r²SCAN's_distance": 0.5, "against_ZBL": "all stop the atoms closer together"}}, {"energy_eV": 1000, "distance_Å": {"r²SCAN": 0.636, "LDA": 0.634, "PBE0": 0.635, "ωB97M-V": 0.636, "Hartree–Fock": 0.636, "ZBL": 0.65, "Kr–C": 0.637, "Molière": 0.694}, "formulas'_errors_in_%_of_r²SCAN's_distance": {"ZBL": 2.3, "Kr–C": 0.3, "Molière": 9.2}, "of_the_methods_but_Hartree–Fock": {"spread_in_%_of_r²SCAN's_distance": 0.2, "against_ZBL": "all stop the atoms closer together"}}, {"energy_eV": 3000, "distance_Å": {"r²SCAN": 0.4572, "LDA": 0.4566, "PBE0": 0.4571, "ωB97M-V": 0.4573, "Hartree–Fock": 0.4575, "ZBL": 0.4596, "Kr–C": 0.4521, "Molière": 0.484}, "formulas'_errors_in_%_of_r²SCAN's_distance": {"ZBL": 0.5, "Kr–C": -1.1, "Molière": 5.9}, "of_the_methods_but_Hartree–Fock": {"spread_in_%_of_r²SCAN's_distance": 0.1, "against_ZBL": "all stop the atoms closer together"}}]}, "momentum_transfer_cross_section": {"about": "The classical scattering integral of 1 − cos θ over the impact area, at that energy in the centre-of-mass frame, by our own quadrature. A calculated curve counts only where it's positive, so the pair's attraction is left out. The nuclear stopping is the energy that the moving atom loses to one at rest, integrated over the impact area, and so is that area times half its loss in a head-on collision. It's for the elements' mean masses, and leaves out electronic stopping.", "values": [{"energy_eV": 100, "area_Å²": {"r²SCAN": 4.43, "LDA": 4.39, "PBE0": 4.44, "ωB97M-V": 4.44, "Hartree–Fock": 4.48, "MP2": 4.42, "CCSD(T)": 4.43, "ZBL": 5.0, "Kr–C": 4.64, "Molière": 5.14}, "formulas'_errors_in_%_of_r²SCAN's_area": {"ZBL": 12.9, "Kr–C": 4.8, "Molière": 16.2}, "nuclear_stopping": {"Zn on Sb": {"energy_in_the_laboratory_eV": 154, "eV_Å²": {"r²SCAN": 309.0, "ZBL": 349.0}}, "Sb on Zn": {"energy_in_the_laboratory_eV": 286, "eV_Å²": {"r²SCAN": 576.0, "ZBL": 651.0}}}}, {"energy_eV": 300, "area_Å²": {"r²SCAN": 2.86, "LDA": 2.84, "PBE0": 2.86, "ωB97M-V": 2.86, "Hartree–Fock": 2.87, "MP2": 2.86, "CCSD(T)": 2.86, "ZBL": 3.05, "Kr–C": 2.89, "Molière": 3.33}, "formulas'_errors_in_%_of_r²SCAN's_area": {"ZBL": 6.7, "Kr–C": 1.4, "Molière": 16.6}, "nuclear_stopping": {"Zn on Sb": {"energy_in_the_laboratory_eV": 461, "eV_Å²": {"r²SCAN": 599.0, "ZBL": 639.0}}, "Sb on Zn": {"energy_in_the_laboratory_eV": 859, "eV_Å²": {"r²SCAN": 1110.0, "ZBL": 1190.0}}}}, {"energy_eV": 1000, "area_Å²": {"r²SCAN": 1.58, "LDA": 1.57, "PBE0": 1.58, "ωB97M-V": 1.58, "Hartree–Fock": 1.59, "ZBL": 1.64, "Kr–C": 1.58, "Molière": 1.87}, "formulas'_errors_in_%_of_r²SCAN's_area": {"ZBL": 4.0, "Kr–C": -0.3, "Molière": 18.1}, "nuclear_stopping": {"Zn on Sb": {"energy_in_the_laboratory_eV": 1537, "eV_Å²": {"r²SCAN": 1100.0, "ZBL": 1150.0}}, "Sb on Zn": {"energy_in_the_laboratory_eV": 2862, "eV_Å²": {"r²SCAN": 2060.0, "ZBL": 2140.0}}}}, {"energy_eV": 3000, "area_Å²": {"r²SCAN": 0.832, "LDA": 0.83, "PBE0": 0.832, "ωB97M-V": 0.832, "Hartree–Fock": 0.833, "ZBL": 0.857, "Kr–C": 0.827, "Molière": 0.97}, "formulas'_errors_in_%_of_r²SCAN's_area": {"ZBL": 3.0, "Kr–C": -0.6, "Molière": 16.6}, "nuclear_stopping": {"Zn on Sb": {"energy_in_the_laboratory_eV": 4611, "eV_Å²": {"r²SCAN": 1740.0, "ZBL": 1800.0}}, "Sb on Zn": {"energy_in_the_laboratory_eV": 8587, "eV_Å²": {"r²SCAN": 3250.0, "ZBL": 3340.0}}}}]}, "electronic_states": {"about": "In r²SCAN. The screening is the energy as a share of the bare nuclei's repulsion. The spin is the excess of electrons with one spin over those with the other, or 2S. Where S² is well over S(S + 1), the determinant mixes several spin states, and its spin needn't be the true ground state's. Other methods' spins are given where their lowest configuration's differs. A dipole is positive if the second atom's end is. The next configuration's energy is over the lowest's, and is given only where one that was run lies within 1 eV. It has to differ in its numbers of σ, π, δ or φ electrons, or of doubly filled orbitals.", "values": [{"distance_Å": 0.3, "screening": 0.128, "electrons": "30 σ, 35 π, 12 δ, 4 φ", "spin": 1, "S²": 0.76, "highest_filled_level_eV": -2.85, "dipole_D": -0.99, "spin_in_other_methods": {"Hartree–Fock": 3}, "starts_tried": 16}, {"distance_Å": 0.35, "screening": 0.0999, "electrons": "31 σ, 36 π, 12 δ, 2 φ", "spin": 1, "S²": 1.75, "highest_filled_level_eV": -3.11, "dipole_D": -0.86, "spin_in_other_methods": {"LDA": 3, "PBE0": 3, "ωB97M-V": 3, "Hartree–Fock": 3}, "next_configuration_eV": 0.92, "starts_tried": 21}, {"distance_Å": 0.4, "screening": 0.0803, "electrons": "32 σ, 36 π, 12 δ, 1 φ", "spin": 1, "S²": 0.75, "highest_filled_level_eV": -5.32, "dipole_D": -1.7, "starts_tried": 11}, {"distance_Å": 0.45, "screening": 0.0644, "electrons": "32 σ, 36 π, 13 δ", "spin": 1, "S²": 0.76, "highest_filled_level_eV": -1.67, "dipole_D": -0.29, "starts_tried": 11}, {"distance_Å": 0.5, "screening": 0.0509, "electrons": "33 σ, 36 π, 12 δ", "spin": 1, "S²": 0.75, "highest_filled_level_eV": -2.4, "dipole_D": -1.41, "next_configuration_eV": 0.4, "starts_tried": 9}, {"distance_Å": 0.6, "screening": 0.0331, "electrons": "33 σ, 36 π, 12 δ", "spin": 1, "S²": 0.76, "highest_filled_level_eV": -2.35, "dipole_D": -1.99, "starts_tried": 8}, {"distance_Å": 0.7, "screening": 0.0228, "electrons": "33 σ, 36 π, 12 δ", "spin": 1, "S²": 0.75, "highest_filled_level_eV": -1.84, "dipole_D": -3.27, "starts_tried": 8}, {"distance_Å": 0.8, "screening": 0.016, "electrons": "33 σ, 36 π, 12 δ", "spin": 1, "S²": 0.75, "highest_filled_level_eV": -3.46, "dipole_D": -1.23, "starts_tried": 6}, {"distance_Å": 0.9, "screening": 0.0112, "electrons": "33 σ, 36 π, 12 δ", "spin": 1, "S²": 0.76, "highest_filled_level_eV": -6.53, "dipole_D": -0.36, "starts_tried": 6}, {"distance_Å": 1.0, "screening": 0.00762, "electrons": "33 σ, 36 π, 12 δ", "spin": 1, "S²": 0.76, "highest_filled_level_eV": -6.69, "dipole_D": -0.13, "starts_tried": 6}, {"distance_Å": 1.1, "screening": 0.00522, "electrons": "33 σ, 36 π, 12 δ", "spin": 1, "S²": 0.76, "highest_filled_level_eV": -6.31, "dipole_D": -0.13, "next_configuration_eV": 0.35, "starts_tried": 6}, {"distance_Å": 1.2, "screening": 0.00361, "electrons": "34 σ, 35 π, 12 δ", "spin": 1, "S²": 0.76, "highest_filled_level_eV": -6.18, "dipole_D": 0.01, "next_configuration_eV": 0.23, "starts_tried": 6}, {"distance_Å": 1.3, "screening": 0.00251, "electrons": "34 σ, 35 π, 12 δ", "spin": 1, "S²": 0.76, "highest_filled_level_eV": -5.88, "dipole_D": -0.39, "next_configuration_eV": 0.72, "starts_tried": 6}, {"distance_Å": 1.4, "screening": 0.00175, "electrons": "34 σ, 35 π, 12 δ", "spin": 1, "S²": 0.76, "highest_filled_level_eV": -5.64, "dipole_D": -0.76, "starts_tried": 9}, {"distance_Å": 1.5, "screening": 0.00122, "electrons": "34 σ, 35 π, 12 δ", "spin": 1, "S²": 0.76, "highest_filled_level_eV": -5.44, "dipole_D": -1.09, "starts_tried": 9}, {"distance_Å": 1.6, "screening": 0.00084, "electrons": "34 σ, 35 π, 12 δ", "spin": 1, "S²": 0.76, "highest_filled_level_eV": -5.27, "dipole_D": -1.38, "starts_tried": 10}, {"distance_Å": 1.8, "screening": 0.000374, "electrons": "34 σ, 35 π, 12 δ", "spin": 1, "S²": 0.76, "highest_filled_level_eV": -4.98, "dipole_D": -1.88, "starts_tried": 11}, {"distance_Å": 2.0, "screening": 0.000141, "electrons": "34 σ, 35 π, 12 δ", "spin": 1, "S²": 0.76, "highest_filled_level_eV": -4.74, "dipole_D": -2.26, "spin_in_other_methods": {"Hartree–Fock": 3}, "next_configuration_eV": 0.66, "starts_tried": 12}, {"distance_Å": 2.2, "screening": 3.72e-05, "electrons": "34 σ, 35 π, 12 δ", "spin": 1, "S²": 0.76, "highest_filled_level_eV": -4.54, "dipole_D": -2.55, "spin_in_other_methods": {"Hartree–Fock": "3, though it failed on another state, which may be lower", "MP2": "3, though it failed on another state, which may be lower", "CCSD(T)": "3, though it failed on another state, which may be lower"}, "next_configuration_eV": 0.19, "starts_tried": 15}, {"distance_Å": 2.4, "screening": -1.41e-05, "electrons": "35 σ, 34 π, 12 δ", "spin": 3, "S²": 3.76, "highest_filled_level_eV": -4.46, "dipole_D": 0.14, "spin_in_other_methods": {"LDA": 1}, "next_configuration_eV": 0.2, "starts_tried": 16}, {"distance_Å": 2.6, "screening": -4.29e-05, "electrons": "35 σ, 34 π, 12 δ", "spin": 3, "S²": 3.77, "highest_filled_level_eV": -4.63, "dipole_D": -0.11, "next_configuration_eV": 0.52, "starts_tried": 14}]}, "convergence_with_the_basis": [{"distance_Å": 0.45, "r²SCAN_eV": {"double_zeta": 3193.6, "triple_zeta": 3151.5, "quadruple_zeta": 3142.0}, "triple_over_quadruple_in_%": 0.3}, {"distance_Å": 0.9, "r²SCAN_eV": {"double_zeta": 277.1, "triple_zeta": 273.2, "quadruple_zeta": 272.6}, "triple_over_quadruple_in_%": 0.2}, {"distance_Å": 1.4, "r²SCAN_eV": {"double_zeta": 27.95, "triple_zeta": 27.56, "quadruple_zeta": 27.49}, "triple_over_quadruple_in_%": 0.3}, {"distance_Å": 1.8, "r²SCAN_eV": {"double_zeta": 4.728, "triple_zeta": 4.575, "quadruple_zeta": 4.534}, "triple_over_quadruple_in_%": 0.9}], "against_VASP": {"about": "How close VASP's PAW files can come. These are other runs than those above: r²SCAN without spin and with Fermi smearing of 0.3 eV, for the pair and its atoms, so that both codes treat spin and occupations alike. The values are free energies. VASP had its PBE-made files, a cubic box of 11 Å and the stated cutoff. Its error is against PySCF with all electrons, and includes those of its frozen cores, its overlapping spheres, its cutoff and its box, and that of PySCF's basis. The box's reached 3.5% in tests with Cs, at 3 eV. VASP's error is given as a percentage only where the all-electron repulsion is over 3 eV. A null is a run that didn't converge or finish, as VASP's may not where its spheres overlap far.", "values": [{"distance_Å": 1.0, "all_electrons_eV": 167.2, "VASP_eV": {"Zn and Sb at 400 eV": 30.88, "Zn_sv_GW and Sb_sv_GW at 900 eV": 161.4}, "error_in_%": {"Zn and Sb at 400 eV": -81.5, "Zn_sv_GW and Sb_sv_GW at 900 eV": -3.5}}, {"distance_Å": 1.1, "all_electrons_eV": 103.6, "VASP_eV": {"Zn and Sb at 400 eV": 27.19, "Zn_sv_GW and Sb_sv_GW at 900 eV": 97.94}, "error_in_%": {"Zn and Sb at 400 eV": -73.7, "Zn_sv_GW and Sb_sv_GW at 900 eV": -5.4}}, {"distance_Å": 1.2, "all_electrons_eV": 65.15, "VASP_eV": {"Zn and Sb at 400 eV": 25.03, "Zn_sv_GW and Sb_sv_GW at 900 eV": 62.79}, "error_in_%": {"Zn and Sb at 400 eV": -61.6, "Zn_sv_GW and Sb_sv_GW at 900 eV": -3.6}}, {"distance_Å": 1.3, "all_electrons_eV": 41.46, "VASP_eV": {"Zn and Sb at 400 eV": 22.14, "Zn_sv_GW and Sb_sv_GW at 900 eV": 40.94}, "error_in_%": {"Zn and Sb at 400 eV": -46.6, "Zn_sv_GW and Sb_sv_GW at 900 eV": -1.3}}, {"distance_Å": 1.4, "all_electrons_eV": 26.49, "VASP_eV": {"Zn and Sb at 400 eV": 18.14, "Zn_sv_GW and Sb_sv_GW at 900 eV": 26.47}, "error_in_%": {"Zn and Sb at 400 eV": -31.5, "Zn_sv_GW and Sb_sv_GW at 900 eV": -0.1}}, {"distance_Å": 1.5, "all_electrons_eV": 16.84, "VASP_eV": {"Zn and Sb at 400 eV": 13.65, "Zn_sv_GW and Sb_sv_GW at 900 eV": 16.87}, "error_in_%": {"Zn and Sb at 400 eV": -18.9, "Zn_sv_GW and Sb_sv_GW at 900 eV": 0.2}}, {"distance_Å": 1.6, "all_electrons_eV": 10.5, "VASP_eV": {"Zn and Sb at 400 eV": 9.436, "Zn_sv_GW and Sb_sv_GW at 900 eV": 10.52}, "error_in_%": {"Zn and Sb at 400 eV": -10.1, "Zn_sv_GW and Sb_sv_GW at 900 eV": 0.2}}, {"distance_Å": 1.8, "all_electrons_eV": 3.517, "VASP_eV": {"Zn and Sb at 400 eV": 3.414, "Zn_sv_GW and Sb_sv_GW at 900 eV": 3.507}, "error_in_%": {"Zn and Sb at 400 eV": -2.9, "Zn_sv_GW and Sb_sv_GW at 900 eV": -0.3}}, {"distance_Å": 2.0, "all_electrons_eV": 0.494, "VASP_eV": {"Zn and Sb at 400 eV": 0.475, "Zn_sv_GW and Sb_sv_GW at 900 eV": 0.478}}, {"distance_Å": 2.2, "all_electrons_eV": -0.705, "VASP_eV": {"Zn and Sb at 400 eV": -0.711, "Zn_sv_GW and Sb_sv_GW at 900 eV": -0.716}}]}, "run_times": ["a free atom's levels in PySCF, in r²SCAN and then Hartree–Fock, to choose its frozen core, 2 runs (1 atoms): 3 to 17 s each on 16 vCPUs (AMD EPYC).", "all-electron runs of a free atom in PySCF: a search of its configurations in r²SCAN, and then LDA, PBE0, ωB97M-V, Hartree–Fock, MP2 and CCSD(T), 2 runs (1 atoms): 11 to 137 s each on 16 vCPUs (AMD EPYC).", "all-electron runs of the pair at each distance in PySCF: a search of its configurations in r²SCAN, and then LDA, PBE0, ωB97M-V, Hartree–Fock, MP2 and CCSD(T) (2 atoms): 3,028 s on 32 vCPUs (AMD EPYC).", "a search of the pair's configurations, in all-electron Hartree–Fock in PySCF (2 atoms): 1,333 s on 16 vCPUs (Intel Xeon).", "all-electron r²SCAN single points without spin in PySCF, of the pair and its atoms (2 atoms): 106 s on 16 vCPUs (AMD EPYC)."]}